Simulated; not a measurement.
{"material": "amorphous SiO₂/largely crystalline HfO₂ with an oxide layer of 75% Al and 25% B", "family": "dipole layers between amorphous silica and largely crystalline hafnia", "design": {"dopant": "Al", "codopant": "B", "share": 25}, "added_cations_1e14_per_cm2": {"Al": 5.44, "B": 1.81}, "method": "Learned potentials made this structure. NEP89 quenched the two films, and PET-MAD relaxed them, and then, with every mass set to 25 u, melted the middle of the stack at 5000 K, held it at 3200 K for 4.5 ps, cooled it to 1400 K in 9 ps and then to 100 K, and relaxed it. r²SCAN at 500 eV (PAW, Γ point, dipole correction) then relaxed it for up to 12 steps, towards 0.12 eV/Å. Atoms tagged 0 stayed where the potentials put them, and those tagged 2 moved as one body. The undoped stacks' and crystalline oxides' values were calculated beforehand in the DFT code, with the same PAW files. A threshold shift is the vacuum step of a blank, which is the same stack with a layer of HfO₂, less this stack's.", "check_against_measurements": "This method missed its check: for six elements, differences between mean shifts were 0.32 V off, where 0.25 was allowed and predicting no change gives 0.44. That supports a large change's direction, and not its size. The other quantities are unchecked. Measured with Al alone, in other stacks: +40 mV for each 10¹⁴/cm² (Suarez-Segovia et al., IEEE Electron Device Letters), and +0.12 V for 0.56 nm of its oxide (Zheng et al., IEEE Transactions on Electron Devices, 2022). No measured shift was compared for B.", "limits": "There is no silicon channel, gate metal or fixed charge, and the layer was put at the interface by hand. The potentials have no explicit long-range electrostatics. PET-MAD's energies favour large dipoles more than r²SCAN's do, so it probably exaggerates differences between layers. The slab's free faces can set its gap. The melt's height is fixed by an assumed volume for each oxide, which the added thickness mostly repeats.", "note": "This is one small glass. Its step scatters from glass to glass by 0.6 to 1.2 V, depending on the layer, so only the mean of many is a prediction. A state's shares are as the DFT code divides it among the atoms, and another division would give other shares.", "zero_of_the_shifts": "The blank only adds HfO₂ to HfO₂, which should shift nothing, yet its vacuum step lies 0.26 ± 0.05 V from that of the stack with no layer, for an unknown cause. So the zero of these shifts is unsure by about that much, and those from the blank were mostly more negative than the measured ones.", "threshold_shift_of_all_cells_V": {"mean": 0.13, "standard_error": 0.077, "cells": 128, "mean_from_the_stack_with_no_layer": 0.394}, "r2SCAN": {"vacuum_step_hafnia_less_silica_eV": -0.671, "slab_gap_eV": 4.158, "highest_filled_state_shares": {"O": 0.95, "Si": 0.0, "Hf": 0.05, "Al": 0.0, "B": 0.0}, "lowest_empty_state_shares": {"O": 0.41, "Si": 0.0, "Hf": 0.57, "Al": 0.01, "B": 0.0}, "threshold_shift_V": -0.063, "largest_force_left_eV_per_angstrom": 0.113, "dopants": {"Al": {"effective_coordination_number": 4.15, "oxygen_bond_angstrom": 1.792, "share_of_its_oxygens_on_Si": 0.26, "share_of_its_oxygens_on_Hf": 0.74}, "B": {"effective_coordination_number": 2.96, "oxygen_bond_angstrom": 1.368, "share_of_its_oxygens_on_Si": 0.5, "share_of_its_oxygens_on_Hf": 0.33}}, "Si_O_Si_bridges": 43, "oxygens_on_one_Si": 10, "O_O_bonds": 0}, "structure_from_the_learned_potentials": {"cell_angstrom": [10.5, 10.5, 29.0], "elements": "O O Si O O O O O O O Si O O O Si Si O O Si Si O O Si Si O O Si O Si Si O Si Si Si Si Si O Si Si O Si O Si O O O O O Si O O O O O O Si O O O O O O O Si O O Si O O O O O O Hf Hf Hf O O O Hf O O O O O Hf O O O Hf Hf Hf O O O Hf O O O O O Hf O O O O O O O Hf O O O O Hf O Hf O O Hf Hf O O O Hf O O O O O Hf O Hf Hf Hf Hf O Hf O O O Hf O Hf Al O O O O Al O Al Al O O O O B B O O O Al Al", "tags": "10100010110100101111011010000011100011111111101011110000100000100001011122112221211122111112122221211212212122121111121221112222222111121112222111111111111111111111", "positions_angstrom": [[8.55, 8.525, 10.324], [10.096, 2.97, 6.328], [1.252, 9.762, 11.558], [10.276, 7.886, 8.451], [8.275, 9.634, 7.807], [0.673, 5.413, 7.569], [8.008, 4.963, 10.811], [6.567, 9.819, 5.662], [1.181, 6.28, 10.016], [4.073, 2.681, 13.54], [7.968, 6.648, 6.677], [5.889, 8.023, 14.421], [10.433, 0.871, 7.872], [6.603, 4.826, 8.669], [6.314, 8.07, 12.881], [10.237, 1.318, 6.317], [5.574, 4.243, 11.848], [9.059, 2.622, 12.168], [7.841, 1.911, 11.393], [2.256, 5.576, 11.017], [8.426, 7.992, 5.821], [2.106, 0.29, 12.411], [8.567, 4.171, 14.537], [3.906, 7.888, 8.227], [3.655, 6.419, 11.105], [9.047, 0.356, 5.693], [1.273, 0.52, 8.703], [5.052, 3.951, 6.847], [8.095, 9.594, 6.195], [8.754, 8.41, 8.759], [7.546, 4.842, 13.472], [3.699, 8.026, 11.181], [3.128, 2.698, 9.926], [2.573, 0.771, 6.163], [4.541, 2.48, 7.298], [5.128, 10.182, 6.328], [2.2, 8.444, 11.587], [1.98, 5.978, 14.092], [8.727, 9.478, 11.605], [7.61, 9.004, 12.682], [6.925, 5.168, 12.026], [4.76, 8.63, 12.339], [5.058, 2.75, 12.223], [2.664, 4.191, 10.279], [1.111, 1.464, 17.644], [2.347, 10.496, 7.599], [6.414, 1.854, 12.229], [4.578, 6.407, 8.078], [7.946, 4.081, 9.427], [1.717, 5.461, 12.552], [6.496, 6.72, 12.031], [7.511, 2.61, 9.956], [7.896, 7.128, 8.246], [5.435, 1.147, 7.01], [3.135, 2.264, 6.502], [9.962, 4.317, 7.29], [8.296, 0.42, 11.073], [4.354, 2.448, 8.904], [2.32, 7.533, 7.988], [6.473, 6.124, 6.319], [8.878, 5.3, 6.567], [1.109, 0.936, 5.482], [4.134, 8.545, 9.707], [0.96, 6.769, 8.463], [9.624, 3.639, 8.737], [4.681, 8.892, 7.213], [5.628, 5.337, 7.47], [1.858, 1.879, 9.396], [3.78, 10.468, 5.404], [10.252, 9.457, 12.146], [3.832, 2.142, 11.293], [1.004, 10.055, 9.957], [5.735, 5.68, 21.586], [6.99, 2.178, 23.167], [2.863, 1.949, 19.047], [10.211, 2.47, 18.74], [8.458, 5.682, 21.772], [5.736, 2.179, 21.585], [5.698, 0.43, 23.542], [8.046, 6.316, 19.478], [5.696, 7.435, 23.541], [4.378, 0.761, 19.948], [9.944, 3.834, 17.277], [1.944, 8.86, 17.603], [0.443, 3.931, 23.533], [9.574, 7.431, 22.06], [3.108, 7.126, 14.062], [1.851, 7.399, 19.746], [6.776, 5.29, 18.51], [7.035, 1.961, 16.543], [4.013, 2.53, 15.625], [6.992, 9.177, 23.167], [6.321, 2.504, 18.445], [3.21, 2.182, 21.781], [5.739, 9.176, 21.584], [9.573, 3.931, 22.059], [0.444, 0.43, 23.534], [9.717, 0.316, 19.831], [8.46, 9.18, 21.773], [1.437, 3.631, 19.308], [9.491, 4.255, 19.895], [4.322, 7.434, 22.071], [9.446, 6.077, 17.867], [8.14, 7.429, 23.59], [2.885, 3.931, 23.593], [3.218, 3.479, 17.322], [5.697, 3.933, 23.542], [4.067, 5.946, 17.5], [8.137, 3.931, 23.586], [1.735, 9.18, 23.167], [4.819, 9.096, 18.094], [0.443, 7.431, 23.534], [2.281, 1.557, 14.895], [1.513, 6.152, 17.541], [0.447, 7.798, 16.508], [0.954, 2.692, 12.5], [1.931, 0.139, 16.284], [0.486, 5.675, 21.577], [9.808, 7.248, 20.024], [1.736, 5.678, 23.166], [6.992, 5.681, 23.167], [4.269, 3.528, 19.813], [7.321, 8.145, 19.192], [10.019, 3.975, 13.844], [9.573, 0.432, 22.061], [3.208, 9.183, 21.781], [2.884, 0.431, 23.596], [3.209, 5.682, 21.78], [0.483, 2.179, 21.579], [8.139, 0.429, 23.589], [4.324, 0.432, 22.072], [1.925, 0.293, 19.721], [3.426, 7.608, 18.453], [8.277, 10.09, 18.441], [0.767, 9.269, 19.523], [4.325, 3.933, 22.07], [8.71, 1.476, 17.728], [5.186, 4.264, 18.168], [6.826, 0.099, 19.753], [0.485, 9.176, 21.579], [8.456, 2.18, 21.773], [1.737, 2.18, 23.165], [2.882, 7.431, 23.594], [0.641, 5.584, 19.444], [5.013, 10.246, 16.713], [3.758, 9.535, 15.559], [9.868, 8.915, 17.91], [0.716, 6.608, 14.911], [5.632, 3.597, 16.27], [2.656, 5.062, 16.778], [3.695, 1.012, 17.276], [5.792, 9.01, 19.694], [2.335, 1.849, 13.11], [0.636, 9.421, 15.451], [8.057, 2.746, 15.076], [5.44, 1.144, 15.51], [8.696, 5.23, 15.788], [9.34, 4.994, 16.963], [10.215, 3.08, 12.818], [4.639, 7.586, 20.008], [6.85, 10.386, 16.99], [2.594, 4.769, 15.063], [5.908, 1.606, 19.871], [4.181, 8.394, 14.319]]}, "structure_after_r2SCAN": {"cell_angstrom": [10.5, 10.5, 29.0], "elements": "O O Si O O O O O O O Si O O O Si Si O O Si Si O O Si Si O O Si O Si Si O Si Si Si Si Si O Si Si O Si O Si O O O O O Si O O O O O O Si O O O O O O O Si O O Si O O O O O O Hf Hf Hf O O O Hf O O O O O Hf O O O Hf Hf Hf O O O Hf O O O O O Hf O O O O O O O Hf O O O O Hf O Hf O O Hf Hf O O O Hf O O O O O Hf O Hf Hf Hf Hf O Hf O O O Hf O Hf Al O O O O Al O Al Al O O O O B B O O O Al Al", "tags": "10100010110100101111011010000011100011111111101011110000100000100001011122112221211122111112122221211212212122121111121221112222222111121112222111111111111111111111", "positions_angstrom": [[8.53, 8.502, 10.32], [10.096, 2.97, 6.328], [1.226, 9.726, 11.522], [10.276, 7.886, 8.451], [8.275, 9.634, 7.807], [0.673, 5.413, 7.569], [8.039, 4.951, 10.761], [6.567, 9.819, 5.662], [1.16, 6.263, 10.001], [4.103, 2.731, 13.48], [7.968, 6.648, 6.677], [5.875, 7.901, 14.396], [10.433, 0.871, 7.872], [6.603, 4.826, 8.669], [6.308, 8.012, 12.867], [10.237, 1.318, 6.317], [5.564, 4.245, 11.712], [9.1, 2.596, 12.022], [7.842, 1.892, 11.321], [2.239, 5.55, 10.98], [8.426, 7.992, 5.821], [2.102, 0.27, 12.319], [8.543, 4.066, 14.423], [3.906, 7.888, 8.227], [3.636, 6.393, 11.072], [9.047, 0.356, 5.693], [1.273, 0.52, 8.703], [5.052, 3.951, 6.847], [8.095, 9.594, 6.195], [8.754, 8.41, 8.759], [7.518, 4.756, 13.373], [3.671, 7.996, 11.166], [3.12, 2.687, 9.909], [2.573, 0.771, 6.163], [4.541, 2.48, 7.298], [5.128, 10.182, 6.328], [2.168, 8.4, 11.565], [1.922, 5.89, 14.033], [8.698, 9.454, 11.601], [7.587, 8.974, 12.685], [6.923, 5.147, 11.94], [4.732, 8.56, 12.341], [5.069, 2.768, 12.164], [2.663, 4.181, 10.232], [1.079, 1.387, 17.502], [2.347, 10.496, 7.599], [6.424, 1.876, 12.172], [4.578, 6.407, 8.078], [7.956, 4.062, 9.394], [1.677, 5.406, 12.488], [6.509, 6.701, 11.968], [7.5, 2.585, 9.883], [7.896, 7.128, 8.246], [5.435, 1.147, 7.01], [3.135, 2.264, 6.502], [9.962, 4.317, 7.29], [8.248, 0.381, 11.052], [4.354, 2.448, 8.904], [2.32, 7.533, 7.988], [6.473, 6.124, 6.319], [8.878, 5.3, 6.567], [1.109, 0.936, 5.482], [4.128, 8.54, 9.709], [0.96, 6.769, 8.463], [9.624, 3.639, 8.737], [4.681, 8.892, 7.213], [5.628, 5.337, 7.47], [1.85, 1.87, 9.394], [3.78, 10.468, 5.404], [10.228, 9.441, 12.125], [3.808, 2.123, 11.282], [0.982, 10.023, 9.924], [5.674, 5.576, 21.424], [6.929, 2.074, 23.006], [2.832, 1.87, 18.928], [10.171, 2.38, 18.596], [8.397, 5.578, 21.611], [5.674, 2.074, 21.424], [5.637, 0.325, 23.381], [8.024, 6.208, 19.32], [5.635, 7.33, 23.38], [4.335, 0.666, 19.795], [9.93, 3.73, 17.128], [1.902, 8.801, 17.468], [0.382, 3.826, 23.372], [9.513, 7.326, 21.899], [3.076, 7.015, 14.035], [1.816, 7.32, 19.607], [6.808, 5.162, 18.311], [7.012, 1.858, 16.403], [3.997, 2.455, 15.53], [6.931, 9.072, 23.006], [6.27, 2.391, 18.303], [3.149, 2.077, 21.62], [5.677, 9.071, 21.422], [9.511, 3.826, 21.898], [0.383, 0.325, 23.373], [9.661, 0.201, 19.684], [8.399, 9.075, 21.612], [1.406, 3.561, 19.166], [9.44, 4.156, 19.732], [4.261, 7.329, 21.91], [9.446, 5.977, 17.72], [8.078, 7.324, 23.429], [2.823, 3.826, 23.432], [3.208, 3.392, 17.214], [5.635, 3.828, 23.381], [4.058, 5.85, 17.357], [8.076, 3.826, 23.424], [1.674, 9.075, 23.006], [4.774, 9.003, 17.951], [0.381, 7.326, 23.373], [2.292, 1.49, 14.755], [1.519, 6.097, 17.413], [0.409, 7.744, 16.383], [0.987, 2.677, 12.387], [1.903, 0.073, 16.144], [0.425, 5.57, 21.416], [9.764, 7.148, 19.864], [1.675, 5.574, 23.004], [6.93, 5.576, 23.005], [4.244, 3.448, 19.679], [7.272, 8.032, 19.043], [10.011, 3.904, 13.75], [9.512, 0.327, 21.9], [3.146, 9.078, 21.62], [2.822, 0.326, 23.435], [3.147, 5.578, 21.618], [0.422, 2.074, 21.418], [8.078, 0.324, 23.427], [4.263, 0.327, 21.911], [1.86, 0.23, 19.601], [3.383, 7.513, 18.289], [8.225, 9.982, 18.308], [0.73, 9.19, 19.379], [4.263, 3.828, 21.909], [8.667, 1.38, 17.6], [5.184, 4.178, 18.038], [6.776, -0.016, 19.613], [0.424, 9.071, 21.418], [8.395, 2.075, 21.612], [1.676, 2.075, 23.004], [2.821, 7.326, 23.433], [0.614, 5.504, 19.303], [4.976, 10.165, 16.584], [3.72, 9.446, 15.447], [9.812, 8.81, 17.767], [0.639, 6.527, 14.799], [5.632, 3.502, 16.146], [2.632, 4.966, 16.681], [3.66, 0.919, 17.153], [5.74, 8.895, 19.542], [2.374, 1.836, 12.988], [0.604, 9.361, 15.318], [8.037, 2.625, 14.914], [5.402, 1.05, 15.38], [8.643, 5.118, 15.672], [9.324, 4.892, 16.828], [10.241, 3.043, 12.704], [4.584, 7.473, 19.843], [6.81, 10.287, 16.854], [2.508, 4.664, 14.977], [5.87, 1.491, 19.724], [4.166, 8.265, 14.274]]}, "run_times": ["melt and quench of 2 cells with the learned potential PET-MAD, 64 runs (164 atoms): 2,180 to 7,327 s each on 4 vCPUs (AMD EPYC, Intel Xeon).", "r²SCAN relaxation, 128 runs (164 atoms): 112 to 1,046 s each on 16 vCPUs (AMD EPYC, Intel Xeon).", "HSE06 single point, 4 runs (164 atoms): 366 to 703 s each on 16 vCPUs (AMD EPYC)."]}